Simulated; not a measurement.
{"formula": "BiSbTe3", "space_group": "R3m", "property": "lattice thermal conductivity", "of": {"temperature_K": 300}, "method": {"name": "the phonons' Boltzmann equation with three-phonon, four-phonon and isotope scattering, and wave-like tunnelling between branches, on forces from r²SCAN+rVV10", "program": "The DFT code, phono3py 4.13 and FourPhonon 1.3, with our own scripts for the force constants", "known_error": "In our test of r²SCAN+rVV10 near 300 K on 14 crystals of layers or chains, and none of molecules, it was typically a factor of 1.4 from the measured value, and mostly too high."}, "notes": ["Bi and Sb are ordered here on sites with like surroundings, over which a real sample may mix them at random. The conductivity is the ordered model's. Scattering by disorder is left out, so the disordered alloy's may be several times lower, above all where it mixes unlike masses.", "The conductivity is a mean over directions, for the perfect lattice as it is at 0 K, whether or not that survives to this temperature.", "The force constants were fitted to the forces in 166 randomly displaced supercells, with Born charges found by perturbation theory with r²SCAN.", "Across weak bonds the value is the least sure: in three layered crystals, other random supercells moved it by 11 to 24%, and the ratio of the best direction to the worst by up to 37%.", "The strongest bonds set the cubic forces' share, which says little of a loosely held atom.", "The carriers' medians are weighted by the heat that each mode carries, and that of the free path needn't be the product of the other two. These medians follow whichever modes still carry the heat, so more scattering can raise them.", "The carriers' speed along a direction is only its part that way, and the figures that name no direction are of the mean.", "Branches are counted from the lowest at each wavevector.", "The phonons' mesh has 2,601 wavevectors, and a listed mode's share of the heat is that of all its equivalent wavevectors together. The modes nearest Γ also stand for the longer waves that the mesh misses, so their shares, and those of the lowest frequencies, depend on the mesh.", "Tunnelling between branches is in the conductivity, and is left out of the shares of the heat and of the medians. Tunnelling isn't calculated again for any figure in grains, with one isotope or without four-phonon scattering.", "The grains' walls are taken to scatter every phonon.", "Wavevectors q are in the reciprocal axes of the conventional cell.", "The vibrations are calculated without spin–orbit coupling, which can shift them with such heavy atoms.", "The remaining notes are on the crystal's structure and ground state.", "Without spin–orbit coupling, the gap in r²SCAN+rVV10 of a compound of Pb, Bi or Po can be far wider than the real one, as it is in PbTe and Bi₂Te₃.", "With spin–orbit coupling a gap in r²SCAN+rVV10 is usually too narrow, so it needn't be nearer the real one than the gap without."], "structure": {"cell": {"a": 4.338, "c": 31.251}, "sites": [["Bi", "3a", 0, 0, 0], ["Sb", "3a", 0, 0, 0.2046], ["Te", "3a", 0, 0, 0.3893], ["Te", "3a", 0, 0, 0.6006], ["Te", "3a", 0, 0, 0.8181]], "relaxed_in": "r²SCAN+rVV10", "starting_structure": "a calculated one from the Materials Project"}, "values": {"conductivity_W_per_m_K": 1.4, "conductivity_by_axis_W_per_m_K": {"a": 1.9, "b": 1.9, "c": 0.62}, "isotopically_pure_conductivity_W_per_m_K": 1.4, "conductivity_in_100_nm_grains_W_per_m_K": 1.1, "lattice_thermal_diffusivity_mm2_per_s": 1.2, "isochoric_heat_capacity_MJ_per_m3_K": 1.2, "heat_carriers": {"median_free_path_nm": 21, "median_speed_km_per_s": 1.3, "median_lifetime_ps": 17, "percent_of_heat_capacity_that_carries_half_the_heat": 1.8}, "heat_carriers_along_the_best_direction": {"median_speed_km_per_s": 1.0, "median_lifetime_ps": 14, "percent_of_heat_capacity_that_carries_half_the_heat": 1.5}, "heat_carriers_along_the_worst_direction": {"median_speed_km_per_s": 0.86, "median_lifetime_ps": 71, "percent_of_heat_capacity_that_carries_half_the_heat": 0.11}, "frequency_below_which_heat_is_carried_cm-1": {"50%": 27, "90%": 88}, "percent_of_heat_by_frequency_cm-1": {"0 to 20": 38, "20 to 40": 31, "40 to 60": 14, "60 to 80": 6, "80 to 100": 4, "100 to 120": 4, "over 120": 4}, "percent_of_heat_by_branch": {"1": 27, "2": 22, "3": 28, "4": 3, "5": 5, "6": 3, "7 to 15": 13}, "modes_that_carry_the_most_heat": [{"branch": 3, "at": "q = (1/17, 0, 0)", "equivalent_wavevectors": 6, "frequency_cm-1": 16, "speed_km_per_s": 3.0, "lifetime_ps": 50, "percent_of_heat": 3.8}, {"branch": 3, "at": "q = (1/17, 0, 1/3)", "equivalent_wavevectors": 6, "frequency_cm-1": 16, "speed_km_per_s": 2.5, "lifetime_ps": 81, "percent_of_heat": 3.5}, {"branch": 3, "at": "q = (0, 0, 1/3)", "equivalent_wavevectors": 2, "frequency_cm-1": 8, "speed_km_per_s": 2.1, "lifetime_ps": 340, "percent_of_heat": 2.9}, {"branch": 1, "at": "q = (1/17, 0, 0)", "equivalent_wavevectors": 6, "frequency_cm-1": 8, "speed_km_per_s": 1.7, "lifetime_ps": 89, "percent_of_heat": 2.3}, {"branch": 1, "at": "q = (0, 1/17, 1/3)", "equivalent_wavevectors": 6, "frequency_cm-1": 8, "speed_km_per_s": 1.2, "lifetime_ps": 210, "percent_of_heat": 2.0}, {"branch": 2, "at": "q = (0, 1/17, 1/3)", "equivalent_wavevectors": 6, "frequency_cm-1": 9, "speed_km_per_s": 1.4, "lifetime_ps": 150, "percent_of_heat": 2.0}, {"branch": 2, "at": "q = (1/17, 0, 0)", "equivalent_wavevectors": 6, "frequency_cm-1": 9, "speed_km_per_s": 1.8, "lifetime_ps": 70, "percent_of_heat": 1.9}, {"branch": 3, "at": "q = (0, 1/17, 1/3)", "equivalent_wavevectors": 6, "frequency_cm-1": 19, "speed_km_per_s": 2.7, "lifetime_ps": 29, "percent_of_heat": 1.4}], "heat_capacity_weighted_anharmonic_linewidth_percent_of_frequency": 2.8, "cubic_forces_at_classical_thermal_displacements_percent_of_harmonic": 21, "four_phonon_percent_of_heat_carrying_phonons_scattering": 8, "tunnelling_percent_of_conductivity": 8}, "measured": ["Measured on BiSbTe3 (R-3m): thermal conductivity 1 W/(m K) (lattice part, p-type).", "Measured on BiSbTe3 (R-3m): thermal conductivity 0.6 W/(m K) (single crystal, in the basal plane, 298 K, lattice part, p-type)."], "ground_state": {"method": "r²SCAN+rVV10", "program": "dft", "energy_above_hull_meV_per_atom": 2, "magnetic_order": "none"}, "notes_on_the_results": {"notes": ["The conductivity would be 10% higher without four-phonon scattering, and 1% lower in the relaxation-time approximation.", "Our own correction for the longest sound waves, which phono3py's mesh samples poorly, gives 9% of the conductivity.", "A separate calculation of its harmonic spectrum, by frozen waves, found no imaginary mode at its own wavevectors."]}, "run_times": {"this_property": ["Drawing of randomly displaced supercells: 1 s on 4 vCPUs (AMD EPYC).", "r²SCAN+rVV10 single point, 170 runs: from 9 s (20 atoms, 3×3×3 k-mesh) to 37 s (30 atoms, 36 k-points) on 16 vCPUs (AMD EPYC), summing to 66 min.", "r²SCAN DFPT permittivity and Born charges with their ground state (5 atoms, 338 k-points, further k-points of its own for the field's response): 64 s on 16 vCPUs (AMD EPYC).", "phono3py and FourPhonon, phonon Boltzmann transport with three-phonon scattering and randomly sampled four-phonon processes, after a fit of force constants to given forces (5 atoms, 2,601 three-phonon q-points): 4.5 min on 16 vCPUs (Intel Xeon).", "Together these used 19 vCPU-hours."]}}